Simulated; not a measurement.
{"formula": "LaNiC2", "space_group": "Amm2", "property": "surface energy and work function", "of": {"face": "(0 1 1)", "terminations": ["La, with C at 0.55 Å beneath it as cut", "Ni, with C at 0.58 Å beneath it as cut"]}, "method": {"name": "r²SCAN on a slab", "program": "dft", "known_error": "In our r²SCAN tests, work functions were 0.2 eV too low on average and up to 0.7 (37 faces of 16 crystals), and five elements' mean surface energies within 21% of measurement; compounds' are untested."}, "notes": ["Those differ slightly, which adds to the error of any difference between the runs, and can by itself fail a check.", "The slab has no spin, so any moment that Ni would take up at the face is left out.", "The surface stress is rough: in our test on one face of a metal, it went from 0.8 to 1.9 N/m with the mesh and the thickness.", "The cut breaks 26.2 La–Ni (3.10 to 3.11 Å), 13.1 La–C (2.83 Å), 6.5 La–La (3.81 Å) and 6.5 Ni–C (1.97 Å) bonds per nm², for the two new faces together.", "The slab's two sides differ, so its energy and stress are their means, and any pair of numbers is in the order of the terminations.", "The slab is bare and stoichiometric. A learned potential (PET-OMat) chose its cut and starting positions, from which r²SCAN relaxed it, with its middle held. A reconstruction may have been missed, and no other thickness was tried."], "structure": {"cell": {"a": 4.012, "b": 4.535, "c": 6.115}, "sites": [["La", "2a", 0, 0, 0], ["Ni", "2b", 0.5, 0, 0.389], ["C", "4e", 0.5, 0.1495, 0.6986]], "relaxed_in": "r²SCAN", "starting_structure": "a calculated one from the Materials Project", "slab": {"atoms": 16, "thickness_A": 14.6, "surface_cell": {"a": 3.81, "b": 4.01, "gamma": 90.0}}}, "values": {"mean_surface_energy_J_per_m2": 1.56, "work_function_eV": [2.66, 3.84], "mean_tensile_surface_stress_averaged_over_directions_N_per_m": 1.0, "outer_atoms_move_out_from_slab_middle_A": [{"La": -0.1}, {"Ni": -0.23}]}, "ground_state": {"method": "r²SCAN", "program": "dft", "energy_above_hull_meV_per_atom": 0, "magnetic_order": "none"}, "notes_on_the_results": {"notes": ["Another cut of this face gives 1.58 J/m², as the mean of its two sides."]}, "run_times": {"this_property": ["The learned potential PET-OMat, first guess at the structure, which DFT may not use (4 atoms): 11 s on 4 vCPUs (AMD EPYC).", "The learned potential PET-OMat, screening and relaxations of candidate slabs, 3 runs (at most 112 atoms): from 43 s (1 face) to 1.9 min (12 faces) on 16 vCPUs, summing to 3.4 min.", "r²SCAN relaxation in a fixed cell, 5 runs (cell with vacuum): from 29 s (16 atoms, 90 k-points, 6 steps) to 2.1 min (32 atoms, 50 k-points, 8 steps) on 16 vCPUs (AMD EPYC), summing to 5.8 min.", "r²SCAN single point, 6 runs: from 17 s (8 atoms, 1,836 k-points) to 79 s (24 atoms, 150 k-points, cell with vacuum) on 16 vCPUs (AMD EPYC), summing to 4.3 min.", "r²SCAN single point, 3 runs (4 atoms): from 16 s (3,825 k-points) to 67 s (3,750 k-points) on 4 vCPUs (AMD EPYC), summing to 1.8 min.", "r²SCAN single point (32 atoms, 108 k-points, cell with vacuum): 2.0 min on 16 vCPUs (AMD EPYC).", "Together these used 4.3 vCPU-hours.", "These runs were for 5 cuts of its faces together."]}}